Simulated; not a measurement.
{"formula": "VRhH", "space_group": "P4/mmm", "property": "optical response and colour of a metal", "method": {"name": "r²SCAN", "program": "dft", "known_error": "In our tests on 21 metals, its reflectance near 633 nm missed the measured one by 4 percentage points in the median, but by 19 to 28 in copper, TiN and AuAl₂, and in an earlier test by 38 in VN."}, "notes": ["The spectrum is that of independent particles, without local fields or spin–orbit coupling. The free electrons' damping isn't calculated, but taken as 0.1 eV. The transitions between bands are smeared by 0.1 eV, and their lifetimes, which would smooth peaks and dips, are left out.", "A reflectance is a flat surface's at normal incidence, and the colour is that of its mirror reflection in daylight. They and ε are means over polarisations. The film is free-standing and has that mean ε, and the sunlight is AM1.5G. The sphere is far smaller than the wavelength, and a value for a range is a mean over photon energy.", "These are the figures of the magnetic order that is given, and can change much with that order. The plasma energy and colour can be far off if the moments are false.", "The lowest plasmon is taken as the first energy at which ε₁ rises through zero with an ε₂ under 2, or under 5 if that zero is sharp. The strongest peak of energy loss can lie far higher. Over 8 eV ε₁ often grazes zero, so the plasmon can be many eV wide, and another zero could have counted. Its energy hasn't been tested against measurement."], "caution": "The crystal's structure or ground state is in some doubt; see the notes after the results.", "values": {"unscreened_plasma_energy_of_free_electrons_eV": 5.47, "least_unscreened_plasma_energy_over_polarisations_eV": 5.09, "polarisation_of_plasmon_and_onset": "along c", "lowest_plasmon_eV": 8.1, "interband_onset_eV": null, "reflectance_percent": {"450 nm": 65, "550 nm": 62, "633 nm": 65, "650 nm": 65}, "permittivity_at_633_nm": {"ε1": -5.7, "ε2": 37}, "interband_ε2": {"0.5 eV": 30, "0.75 eV": 31, "1 eV": 29, "1.25 eV": 36, "1.5 eV": 46, "2 eV": 35, "3 eV": 19, "5 eV": 7.1}, "plasmonic_quality_−ε1/ε2_at_633_nm": 0.15, "colour_CIELAB": {"L*": 83, "a*": 1, "b*": -2, "C*": 2}, "sunlight_absorbed_by_an_opaque_piece_percent": 36, "daylight_through_a_10_nm_film_percent": 12, "width_of_hyperbolic_range_eV": 0.0, "absorption_of_a_small_sphere_in_water_um2_per_um3": {"400 to 700 nm": 8.9, "700 to 1350 nm": 3.5}, "mean_interband_ε2_from_800_to_2500_nm": 34}, "structure": {"cell": {"a": 2.76, "c": 3.793}, "sites": [["V", "1a", 0, 0, 0], ["Rh", "1d", 0.5, 0.5, 0.5], ["H", "1c", 0.5, 0.5, 0]], "relaxed_in": "r²SCAN", "starting_structure": "a calculated one from the Open Quantum Materials Database"}, "ground_state": {"method": "r²SCAN", "program": "dft", "energy_above_hull_meV_per_atom": 22, "magnetic_order": "antiferromagnetic"}, "notes_on_the_results": {"notes": ["The free electrons' plasma energy is 5.47 eV (5.1 across c and 6.2 along c). The plasmon is given for light polarised along c, where the crystal conducts best. That polarisation's ε₁ first rises through zero at 1.21 eV, but with an ε₂ of 19 that is too damped to count as a plasmon. The lowest zero that is sharp, or has little loss, is the plasmon at 8.10 eV. By axis, the lowest plasmons are: 7.45 eV (a zero at 0.70 eV is too damped) across c and none under 8 eV (a zero at 1.21 eV is too damped) along c.", "Up to 8 eV, the mean ε₂ of the transitions between bands has a local peak of 46 at 1.6 eV. For light polarised along c, the ε₂ of the transitions between bands is already over 1 at 0.3 eV, the lowest energy that is looked at, so no onset is given. A clear window, in which it stays under 1 just above the plasmon, is looked for only where the plasmon lies under 5 eV.", "At 633 nm, by axis, ε is −10 + 43i across c and 3.5 + 26i along c. Depending on the polarisation, it reflects 69% across c and 56% along c, a contrast of 14 points by the unrounded values.", "The absorption of a small sphere of it in water has no strong, clear peak between 0.5 and 5 eV, but rises to 78 μm² per μm³ by 5 eV. The sphere's plasmon needs ε₁ near −3.5 and a small ε₂.", "From 1.72 eV to 2.63 eV, ε₁ is negative for one polarisation and positive for another, and that is the widest of several such stretches. But to count as hyperbolic it has to be larger in size than ε₂ in both, and no such range is 0.05 eV wide. Within that stretch it comes nearest at 2.34 eV, where ε is −8.9 + 34i across c and 6.7 + 26i along c.", "The remaining notes are on the crystal's structure and ground state.", "Only some starts reach its moments, and DFT often gives such a metal moments that the real one lacks, so this one's may not be real."]}, "run_times": {"this_property": ["r²SCAN single point with independent-particle optics (6 atoms, 3,456 k-points, 73 bands, k·p interpolation between the k-points, spin-polarised): 53 s on 16 vCPUs (Intel Xeon)."]}}